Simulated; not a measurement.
{"formula": "Cs2PdC2", "space_group": "P-3m1", "property": "Seebeck coefficient against doping and temperature", "of": {"carriers": "holes"}, "method": {"name": "Boltzmann equation at a constant relaxation time, on r²SCAN's bands with spin–orbit coupling", "program": "The DFT code and BoltzTraP2 26.3.1", "known_error": "In our only tests with gaps over 1 eV in r²SCAN, on three oxides and TiCoSb, whose gaps reach 2.2 eV, it fell short of all 14 measured coefficients, typically by a third."}, "notes": ["BoltzTraP2 interpolated the bands from 376 k-points that symmetry leaves distinct, and misses further points near the edges by about 1 meV.", "Each mass is that of one parabolic band with as many holes and the same conductivity or Seebeck coefficient.", "While one sign of carrier conducts, the coefficient depends on how the relaxation time changes with energy, and not on its length. The second set of values has scattering in proportion to the density of states, which in doped crystals missed measurements by more, nearly always falling short, and sometimes had the wrong sign.", "Doping only moves the Fermi level in the static crystal's bands, which is crude at 10²¹ per cm³. Phonon drag and polarons are left out, and whether the crystal can be so doped or so heated isn't calculated.", "The remaining notes are on the crystal's structure and ground state.", "In an intermetallic compound, boride, carbide or silicide of a transition metal, the gap in r²SCAN can be too wide as well as too narrow."], "caution": "Some of these results are doubtful; see the notes after them.", "values": {"net_doping_per_cm3": [1e+18, 1e+19, 1e+20, 1e+21], "seebeck_coefficient_microvolt_per_K": {"300 K": [696, 498, 300, 102], "600 K": [755, 556, 358, 162], "900 K": [788, 589, 391, 193]}, "seebeck_coefficient_with_scattering_by_density_of_states_microvolt_per_K": {"300 K": [691, 493, 299, 107], "600 K": [749, 550, 352, 152], "900 K": [784, 585, 387, 190]}, "seebeck_coefficient_by_axis_microvolt_per_K": {"a": {"300 K": [612, 414, 214, 7], "600 K": [664, 466, 267, 69], "900 K": [704, 508, 310, 119]}, "c": {"300 K": [698, 500, 302, 103], "600 K": [756, 557, 359, 162], "900 K": [788, 590, 392, 193]}}, "conductivity_over_relaxation_time_1e18_per_ohm_m_s": {"300 K": [0.036, 0.36, 3.6, 34], "600 K": [0.034, 0.34, 3.4, 33], "900 K": [0.032, 0.32, 3.2, 31]}, "conductivity_over_relaxation_time_by_axis_1e18_per_ohm_m_s": {"a": {"300 K": [0.0011, 0.011, 0.1, 0.4], "600 K": [0.00052, 0.0052, 0.049, 0.29], "900 K": [0.00033, 0.0033, 0.031, 0.22]}, "c": {"300 K": [0.11, 1.1, 11, 100], "600 K": [0.1, 1.0, 10, 98], "900 K": [0.096, 0.96, 9.6, 93]}}, "undoped_seebeck_coefficient_microvolt_per_K": {"900 K": -49}, "undoped_seebeck_coefficient_with_scattering_by_density_of_states_microvolt_per_K": {"900 K": -550}, "undoped_seebeck_coefficient_by_axis_microvolt_per_K": {"a": {"900 K": -1110}, "c": {"900 K": 130}}, "undoped_conductivity_over_relaxation_time_1e18_per_ohm_m_s": {"900 K": 0.00036}, "undoped_conductivity_over_relaxation_time_by_axis_1e18_per_ohm_m_s": {"a": {"900 K": 7.7e-05}, "c": {"900 K": 0.00091}}, "undoped_carriers_of_each_sign_per_cm3": {"900 K": 5200000000000000.0}, "fermi_level_below_the_valence_band_top_eV": {"300 K": [-0.15, -0.09, -0.03, 0.06], "600 K": [-0.34, -0.23, -0.1, 0.04], "900 K": [-0.55, -0.38, -0.19, 0.01]}, "conductivity_mass_in_electron_masses": {"300 K": [0.78, 0.78, 0.78, 0.82], "600 K": [0.83, 0.83, 0.83, 0.86], "900 K": [0.88, 0.88, 0.88, 0.9]}, "seebeck_mass_in_electron_masses": {"300 K": [4.8, 4.8, 4.7, 3.7], "600 K": [3.8, 3.8, 3.7, 3.4], "900 K": [3.3, 3.3, 3.2, 3.0]}, "highest_power_factor_over_relaxation_time_1e10_W_per_m_K2_s": {"300 K": 46, "600 K": 86, "900 K": 120}, "doping_at_that_power_factor_per_cm3": {"300 K": 4e+20, "600 K": 9e+20, "900 K": 1e+21}, "seebeck_coefficient_at_that_power_factor_microvolt_per_K": {"300 K": 174, "600 K": 171, "900 K": 193}, "gap_of_these_bands_eV": 1.8}, "structure": {"cell": {"a": 5.678, "c": 5.279}, "sites": [["Cs", "2d", "1/3", "2/3", 0.2758], ["Pd", "1a", 0, 0, 0], ["C", "2c", 0, 0, 0.3804]], "relaxed_in": "r²SCAN", "starting_structure": "a measured one from the Crystallography Open Database"}, "ground_state": {"method": "r²SCAN", "program": "dft", "energy_above_hull_meV_per_atom": 0, "magnetic_order": "none"}, "notes_on_the_results": {"notes": ["The bands have a gap of 1.80 eV, against a gap of 1.89 eV without spin–orbit coupling.", "Within 0.3 eV of their top, the valence bands have maxima at L (3 valleys) and at L (3 valleys, 0.14 eV lower). Valleys with a barrier of under 15 meV between them count as one.", "The undoped values hang on the gap, and the coefficient above all on the assumption that electrons and holes have the same relaxation time. At 900 K they hold only for a perfect crystal, since a real one's defects can outnumber so few carriers. At 900 K the coefficient can be tens of μV/K off, since the sums count no state over 18 kT from the Fermi level. At 300 and 600 K the gap is too wide for the sums to give them.", "The values without an axis are for grains of all orientations side by side. It can conduct under 5% as well in the plane of a and b as it does at best, so the coefficient there is of little use.", "The highest power factor is sought among the dopings of 10¹⁷ to 10²¹ per cm³ that give the coefficient the carriers' own sign, and leave the Fermi level within 0.5 eV of the gap. At 900 K it is still rising at one of those limits."]}, "run_times": {"this_property": ["r²SCAN+SOC single point with band energies, 3 runs (5 atoms, 80 k-points): from 8 s (bands at 42 k-points) to 24 s (bands at 120 k-points) on 16 vCPUs (Intel Xeon), summing to 55 s.", "BoltzTraP2, band interpolation and Boltzmann transport (5 atoms, 6 bands, 376 irreducible k-points): 7 s on 4 vCPUs (AMD EPYC).", "BoltzTraP2, band interpolation and search for valleys (5 atoms, 6 bands, 376 irreducible k-points): 5 s on 4 vCPUs (AMD EPYC).", "Together these used 15 vCPU-minutes."]}}